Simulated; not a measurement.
{"formula": "LuSc(BO3)2", "space_group": "R-3", "property": "relaxed structure and formation energy", "method": {"name": "r²SCAN", "program": "dft", "known_error": "On oxides and halides in our tests, it missed measured formation enthalpies by 0.07 eV per atom and volumes by 1% on average. Its competing phases and elements may have used any of our builds. Put on one zero, their energies agreed within 0.13 meV per atom in nine of ten, but about one magnetic run in fifty ended in another state."}, "notes": ["A learned potential took the relaxation's first steps, and DFT finished it. No distortion of lower symmetry was looked for, except any that an order of spins or orbitals brings, so the crystal may be unstable against one.", "The hull is built from a list of measured and predicted phases of these elements, in the same method. Most of those were relaxed by a learned potential and then loosely by DFT, which in a few left the potential's cell as it was.", "In our tests the cohesive energies of 22 transition metals missed by 0.4 eV per atom on average, and a compound carries its elements' errors in proportion.", "Our list of phases has no other structure of this formula, so none was compared.", "The relaxed crystal is itself among the listed phases, one from the Materials Project.", "The gap in r²SCAN is typically 20 to 30% too narrow, by our tests."], "structure": {"cell": {"a": 4.838, "c": 15.722}, "sites": [["Lu", "3a", 0, 0, 0], ["Sc", "3b", 0, 0, 0.5], ["B", "6c", 0, 0, 0.2465], ["O", "18f", 0.0131, 0.291, 0.2475]], "relaxed_in": "r²SCAN", "before_relaxation": {"source": "a calculated one from the Materials Project", "space_group": "R-3", "cell": {"a": 4.856, "c": 15.821}, "sites": [["Lu", "3a", 0, 0, 0], ["Sc", "3b", 0, 0, 0.5], ["B", "6c", 0, 0, 0.2467], ["O", "18f", 0.0114, 0.2912, 0.248]]}}, "values": {"formation_energy_eV_per_atom": -3.299, "energy_above_hull_meV_per_atom": 4, "cohesive_energy_eV_per_atom": 7.08, "band_gap_eV": 5.03, "gap_is_direct": true, "least_direct_gap_eV": 5.03, "density_g_per_cm3": 5.28, "volume_Å3_per_atom": 10.62, "magnetic_order": "none", "dimensions_of_bonding": 3, "is_polar": false, "nearest_neighbours_Å": {"B–O": 1.38, "Sc–O": 2.12, "Lu–O": 2.24}, "neighbours": {"Lu": "6 O at 2.24 Å [LuO₆ octahedron]", "Sc": "6 O at 2.12 Å [ScO₆ octahedron]", "B": "3 O at 1.38 Å", "O": "1 B at 1.38 Å, 1 Sc at 2.12 Å and 1 Lu at 2.24 Å"}, "shortest_distances_of_other_pairs_Å": {"Lu–Sc": 3.83}, "lowest_mixture_of_other_formulas": [{"formula": "LuBO3", "space_group": "C2/c", "share_of_atoms": 0.5, "formation_energy_eV_per_atom": -3.334, "structure_is_by_analogy": true}, {"formula": "ScBO3", "space_group": "R-3c", "share_of_atoms": 0.5, "formation_energy_eV_per_atom": -3.273, "structure_is_from": "the Materials Project"}], "energy_above_that_mixture_meV_per_atom": 4}, "notes_on_the_results": {"notes": ["Through its 6 O, Lu shares corners with 6 Sc and 6 B. Through its 6 O, Sc shares corners with 6 Lu and 6 B. Through its 3 O, B shares corners with 3 Lu and 3 Sc.", "The formation energy is relative to hcp Lu (ferromagnetic in r²SCAN, unlike the real metal; the moments lower that metal by about 25 meV per Lu atom), hcp Sc (ferromagnetic in r²SCAN, unlike the real metal; the moments lower that metal by about 40 meV per Sc atom), α-rhombohedral B and O₂ molecules.", "No moments survive from a start with parallel spins.", "The band gap is direct, at the zone-boundary point k = (0, 0.5, 1). Here k is in the reciprocal axes of the conventional cell."]}, "run_times": {"relaxation_and_ground_state": ["The learned potential PET-MAD, first guess at the structure, which DFT may not use (10 atoms): 13 s on 4 vCPUs (AMD EPYC).", "r²SCAN single point, 2 runs (10 atoms): 10 s (98 k-points, spin-polarised) and 10 s (432 k-points) on 4 vCPUs (Intel Xeon).", "r²SCAN relaxation (10 atoms, 98 k-points, 4 steps): 11 s on 4 vCPUs (Intel Xeon).", "r²SCAN single point with band energies, 3 runs (10 atoms, 98 k-points): from 9 s (bands at 30 k-points) to 20 s (bands at 138 k-points) on 4 vCPUs (Intel Xeon), summing to 38 s.", "Together these used 5.5 vCPU-minutes."]}}